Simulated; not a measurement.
{"formula": "CaCuCo2F8", "space_group": "Cmmm", "property": "refractive index and optical absorption", "method": {"name": "r²SCAN+U by independent particles, moved to HSE06's gap, without excitons, local fields, phonons or spin–orbit coupling", "program": "dft", "known_error": "We have no test on magnets, and in our tests on 54 other crystals with direct gaps over 1.2 eV, it missed the refractive index measured below the gap by 3% on average."}, "notes": ["The onsets share the error of HSE06's gap. In our tests on 44 magnetic insulators of 3d metals, HSE06 missed the measured gap, mostly an edge of absorption, by 0.7 eV on average, and was usually too wide.", "The remaining notes are on the crystal's structure and ground state.", "r²SCAN+U can choose the wrong magnetic order, or give one to a crystal that really has none."], "caution": "Some of these results are doubtful; see the notes after them.", "values": {"refractive_index_at_long_wavelengths": 1.51, "electronic_permittivity": 2.27, "refractive_index_at_589_nm": 1.52, "refractive_index_at_589_nm_by_polarisation": {"along a": 1.55, "along b": 1.47, "along c": 1.55}, "birefringence_at_long_wavelengths": 0.066, "birefringence_at_589_nm": 0.077, "abbe_number": 44, "onset_of_direct_absorption_at_1_per_μm_eV": 3.74, "onset_above_band_gap_eV": 0.43, "onset_of_direct_absorption_at_10_per_μm_eV": 4.82, "direct_absorption_at_589_nm_per_μm": 0, "efficiency_of_an_ideal_solar_cell_0.5_μm_thick_by_direct_absorption_percent": 0.5}, "structure": {"cell": {"a": 6.746, "b": 7.016, "c": 6.429}, "sites": [["Ca", "2a", 0, 0, 0], ["Cu", "2d", 0, 0, 0.5], ["Co", "4l", 0, 0.5, 0.2607], ["F", "4i", 0, 0.3211, 0], ["F", "4j", 0, 0.3132, 0.5], ["F", "8o", 0.1975, 0, 0.2778]], "relaxed_in": "r²SCAN+U (U = 2.3 eV on Co)", "starting_structure": "a calculated one from the Alexandria database"}, "ground_state": {"method": "r²SCAN+U", "program": "dft", "energy_above_hull_meV_per_atom": 60, "magnetic_order": "antiferromagnetic"}, "notes_on_the_results": {"notes": ["Every transition is moved up by 2.29 eV, which makes the least direct gap 3.33 eV, as in HSE06. That is also its band gap, to within 0.02 eV.", "The transition across r²SCAN+U's least direct gap is forbidden or nearly so: its Kane energy 2|p|²/m is under 0.01 eV. No transition at that point up to 3.0 eV higher has a mean Kane energy of 1 eV.", "Direct absorption that is under 1 per μm, but can still matter in a thick piece, begins at the least direct gap of 3.33 eV.", "Some polarisation reaches 1 per μm at 3.74 eV, and each has done so by 6.39 eV. But they don't all reach it at once until 6.91 eV. By axis, it is first reached at 3.74 eV along a, 6.39 eV along b and 3.74 eV along c.", "Up to 10 eV, the mean ε₂, smoothed, has 6 peaks, of which the lowest in energy and the most prominent are 0.14 at 4.2 eV, 1.3 at 4.9 eV, 0.79 at 7.2 eV and 0.74 at 8.7 eV.", "The shift exceeds the gap that it corrects, so the strength of the absorption near the edge is uncertain. Where that absorption is strong, the index is uncertain too, even at long wavelengths. In a magnet one shift for all transitions is crude, and those within an ion's own shell, which colour many such crystals, are missing.", "The remaining notes are on the crystal's structure and ground state.", "The crystal has moments on Cu, which has no U, and in our tests on such compounds the gap in r²SCAN+U was typically a third of HSE06's."]}, "run_times": {"this_property": ["HSE06 single point with band energies (24 atoms, 3×3×3 k-mesh, bands at 6 k-points, spin-polarised): 66 s on 16 vCPUs (AMD EPYC).", "r²SCAN+U single point with independent-particle optics, 2 runs (24 atoms, 128 k-points, spin-polarised): 36 s (1 k-point for the optics, 61 empty bands) and 11 min (98 empty bands) on 16 vCPUs (AMD EPYC).", "Together these used 3.3 vCPU-hours."]}}